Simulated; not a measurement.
{"formula": "KAmSe2", "space_group": "R-3m", "property": "electric field gradients and quadrupole couplings", "method": {"name": "r²SCAN+rVV10", "program": "dft", "known_error": "In our tests on 74 crystals, none a known magnet or with a U, 83 quadrupole couplings lay typically 10% from the measured ones, but small ones can be far off, and in four salts with nearly degenerate d orbitals Fe's Mössbauer splittings were mostly 1.6 to 3 times too large."}, "notes": ["The gradients are for atoms at rest. Vzz is the tensor's principal value of largest size. A coupling is the size of eQVzz/h, for the isotope's tabulated quadrupole moment Q (Stone, IAEA, INDC(NDS)-0833, 2021).", "Spin–orbit coupling is left out, which can move the gradients at and beside Am. In our tests it moved some heavy elements' by next to nothing, and Bi's in Bi₂Se₃ by over half.", "The gradients are those of the magnetic state, whose order, uneven filling of the orbitals or slight distortion can give a site a gradient or an asymmetry that the structure's symmetry forbids. Where it makes a site's atoms differ, the largest is given. An NQR line leaves out the hyperfine field of that order, which would split it.", "The remaining notes are on the crystal's structure and ground state.", "Nearly all the compounds of Am from which the hull is built are copies of like elements' compounds, so a missing competing phase is likelier than usual.", "A partly filled 5f shell has several states in r²SCAN, and a calculation can end in one that is up to 0.1 eV per atom above the lowest, with another gap and another ranking of the magnetic orders. In our tests against measurement, r²SCAN bound trivalent americium too weakly, by about 0.8 eV for each Am atom, and tetravalent by 0.4. So it can make americium divalent where it really isn't.", "The ground state's moments on americium are the spins alone, without the orbital moments that spin–orbit coupling brings. In trivalent americium, the usual kind, the orbital moment cancels the spin, so americium may really have no moment.", "r²SCAN puts the filled 5f levels of americium too high and the empty ones too low, which can close a gap, and then makes its magnetic order unreliable.", "r²SCAN+rVV10 can give a metal moments that are too large, or that the real one lacks, and can choose the wrong order."], "caution": "Some of these results are doubtful; see the notes after them.", "values": {"sites": {"K": {"Vzz_1e21_V_per_m2": -1.16, "asymmetry": 0.0, "Vzz_axis": "along c", "isotope": "39K", "quadrupole_coupling_size_MHz": 1.69, "highest_NQR_line_MHz": 0.847}, "Am": {"Vzz_1e21_V_per_m2": null}, "Se": {"Vzz_1e21_V_per_m2": 2.18, "asymmetry": 0.0}}}, "structure": {"cell": {"a": 4.308, "c": 22.326}, "sites": [["K", "3a", 0, 0, 0], ["Am", "3b", 0, 0, 0.5], ["Se", "6c", 0, 0, 0.236]], "relaxed_in": "r²SCAN+rVV10", "starting_structure": "a guess, made by putting other elements into another crystal's structure, with its cell estimated from like compounds, by learned potentials and a fit to DFT's volumes"}, "ground_state": {"method": "r²SCAN+rVV10", "program": "dft", "energy_above_hull_meV_per_atom": 0, "magnetic_order": "ferromagnetic", "kind_of_order_is_decided_in_this_method": false}, "notes_on_the_results": {"notes": ["In 10²¹ V/m², Vzz comes out as +10.3 (asymmetry 0.00) at Am. That isn't given as a value, since the f shell may be partly filled, and this calculation can't be relied on for which of its orbitals are filled.", "At Se, a coarser mesh of k-points may change the gradient by up to a quarter, or by 0.04 × 10²¹ V/m² where it is small.", "The remaining notes are on the crystal's structure and ground state.", "The magnetic order is undecided, since the lowest states are too close to rank with confidence."]}, "run_times": {"this_property": ["r²SCAN+rVV10 single point with electric field gradients, 2 runs (4 atoms, spin-polarised): 26 s (4,000 k-points) and 60 s (8,788 k-points) on 16 vCPUs (AMD EPYC)."]}}